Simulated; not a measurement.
{"formula": "MgSO4", "space_group": "F-43m", "property": "band gap", "method": {"name": "HSE06, without phonons or spin–orbit coupling, but for the values that name the coupling", "program": "dft"}, "structure": {"cell": {"a": 7.804}, "sites": [["Mg", "4a", 0, 0, 0], ["S", "4c", 0.25, 0.25, 0.25], ["O", "16e", 0.1416, 0.1416, 0.1416]], "relaxed_in": "r²SCAN", "starting_structure": "a calculated one from the Open Quantum Materials Database"}, "values": {"band_gap_eV": 7.06, "gap_type": "direct", "valence_top_at": "Γ", "conduction_bottom_at": "Γ", "least_direct_gap_eV": 7.06, "band_gap_with_spin_orbit_eV": 7.05}, "ground_state": {"method": "r²SCAN", "program": "dft", "energy_above_hull_meV_per_atom": 79, "band_gap_eV": 6.06, "magnetic_order": "none"}, "notes_on_the_results": {"notes": ["The valence bands are as high at L, to within 0.01 eV.", "The gap with spin–orbit coupling is HSE06's, less the 0.01 eV that the coupling takes from the gap in r²SCAN on this structure.", "The remaining notes are on the crystal's structure and ground state.", "The crystal lies 79 meV per atom above another structure of this formula, a measured one (COD 2300128) in space group Cmcm."], "on_the_method": {"known_error": "In our tests on 19 crystals other than halides to which it gave over 6 eV, HSE06 missed the measured gap, mostly an edge of absorption, by 0.65 eV on average, and was usually too narrow."}}, "run_times": {"this_property": ["HSE06 single point (6 atoms, 4×4×4 k-mesh): 6 s on 16 vCPUs (AMD EPYC).", "r²SCAN+SOC single point with band energies (6 atoms, 4×4×4 k-mesh, with a search for the band edges over many further k-points): 7 s on 16 vCPUs (AMD EPYC).", "Together these used 3.5 vCPU-minutes.", "Of these, the runs added for a study of the band edges with spin–orbit coupling (methods run: r²SCAN+SOC) used 1.9 vCPU-minutes.", "A calculation may also rest on runs that weren't added for it."]}}